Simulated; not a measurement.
{"formula": "HfZrIr2As2", "space_group": "Pm", "property": "refractive index and optical absorption", "method": {"name": "r²SCAN by independent particles, moved to HSE06's gap, without excitons, local fields, phonons or spin–orbit coupling", "program": "dft", "known_error": "In our tests on 54 crystals with direct gaps over 1.2 eV, it missed the refractive index measured below the gap by 3% on average, while Abbe numbers were about a quarter too high, and absorption near the edge was often only half the measured."}, "notes": ["The onsets share the error of HSE06's gap. In our tests on nine compounds of Pd, Pt or Ir without moments, none an oxide, fluoride or chloride, HSE06 missed the measured gap by 0.3 eV on average, either way.", "The remaining notes are on the crystal's structure and ground state.", "The ground state's band edges weren't searched for again with spin–orbit coupling, so its gap with that may be too wide. The ground state's two gaps alone don't show whether spin–orbit coupling has inverted the bands.", "With spin–orbit coupling a gap in r²SCAN is usually too narrow, unless the bands are inverted, so it needn't be nearer the real one than the gap without."], "caution": "Some of these results are doubtful; see the notes after them.", "values": {"refractive_index_at_long_wavelengths": 4.03, "electronic_permittivity": 16.2, "refractive_index_at_589_nm": 4.31, "refractive_index_at_589_nm_by_polarisation": {"along b": 4.3, "at 8° from a": 4.32, "nearly perpendicular to the ab plane": 4.33}, "birefringence_at_long_wavelengths": 0.001, "birefringence_at_589_nm": 0.027, "abbe_number": null, "onset_of_direct_absorption_at_1_per_μm_eV": 0.65, "onset_above_band_gap_eV": 0.04, "onset_of_direct_absorption_at_10_per_μm_eV": 2.11, "direct_absorption_at_589_nm_per_μm": 10, "efficiency_of_an_ideal_solar_cell_0.5_μm_thick_by_direct_absorption_percent": 18.4}, "structure": {"cell": {"a": 8.641, "b": 4.32, "c": 12.962, "beta": 109.48}, "sites": [["Hf", "1a", 0, 0, 0], ["Hf", "1a", 0.2497, 0, 0.4994], ["Hf", "1a", 0.4996, 0, 0.0001], ["Hf", "1b", 0.3743, 0.5, 0.2494], ["Zr", "1a", 0.7493, 0, 0.4994], ["Zr", "1b", 0.125, 0.5, 0.75], ["Zr", "1b", 0.6246, 0.5, 0.75], ["Zr", "1b", 0.8746, 0.5, 0.2494], ["Ir", "1a", 0.0632, 0, 0.6242], ["Ir", "1a", 0.3121, 0, 0.1248], ["Ir", "1a", 0.5607, 0, 0.6243], ["Ir", "1a", 0.8117, 0, 0.1237], ["Ir", "1b", 0.1885, 0.5, 0.3749], ["Ir", "1b", 0.4377, 0.5, 0.876], ["Ir", "1b", 0.6854, 0.5, 0.3738], ["Ir", "1b", 0.9379, 0.5, 0.876], ["As", "1a", 0.1254, 0, 0.2496], ["As", "1a", 0.3747, 0, 0.7499], ["As", "1a", 0.6236, 0, 0.2492], ["As", "1a", 0.875, 0, 0.7503], ["As", "1b", 0.0004, 0.5, 0.4996], ["As", "1b", 0.2499, 0.5, 0.0003], ["As", "1b", 0.4987, 0.5, 0.4992], ["As", "1b", 0.7498, 0.5, 0.9998]], "relaxed_in": "r²SCAN", "starting_structure": "a calculated one from the Open Quantum Materials Database"}, "ground_state": {"method": "r²SCAN", "program": "dft", "energy_above_hull_meV_per_atom": 0, "magnetic_order": "none"}, "notes_on_the_results": {"notes": ["Every transition is moved up by 0.37 eV, which makes the least direct gap 0.61 eV, as in HSE06. That is also its band gap.", "The transition across r²SCAN's least direct gap, at Γ, is allowed: its Kane energy 2|p|²/m is 4.44 eV, as a mean over polarisations. That is summed over the 3 transitions within about 0.03 eV of the lowest.", "Up to 8 eV, the mean ε₂, smoothed by 0.1 eV, has peaks of 21 at 4.1 eV and 16 at 5.9 eV.", "Light of 589 nm lies above the direct gap, so the index there is the real part of a complex one, which we haven't tested and which can change fast with the wavelength. The mean index rises by 0.5274 from 656 to 486 nm, for an Abbe number of 6.3, which doesn't count, since the crystal absorbs at or near those wavelengths.", "Sunlight (AM1.5G) offers 62.0 mA/cm² above the band gap of 0.61 eV, of which a film 500 nm thick on a mirror, with no reflection at its front, absorbs 59.6. With only the radiative loss of a perfect absorber with that gap, a film's efficiency would be 18.4%. That is as uncertain as the absorption near the edge.", "The shift exceeds the gap that it corrects, so the strength of the absorption near the edge is uncertain.", "Spin–orbit coupling, which is left out, narrows the least direct gap by 0.18 eV, and may move the onsets by as much.", "The remaining notes are on the crystal's structure and ground state.", "In r²SCAN, a gap as narrow as this crystal's is often half the real one, or less."]}, "run_times": {"this_property": ["HSE06 single point with band energies, 2 runs (24 atoms, 50 k-points): 94 s (bands at 4 k-points) and 96 s (bands at 5 k-points) on 32 vCPUs (AMD EPYC).", "r²SCAN single point with independent-particle optics (24 atoms, 80 k-points, 373 bands, k·p interpolation between the k-points): 3.4 min on 16 vCPUs (Intel Xeon).", "r²SCAN single point with independent-particle optics (24 atoms, 80 k-points, 1 k-point for the optics, 109 empty bands): 85 s on 16 vCPUs (AMD EPYC).", "Together these used 3.0 vCPU-hours."]}}